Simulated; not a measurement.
{"formula": "YAsO4", "space_group": "I4_1/a", "property": "band gap under pressure", "method": {"name": "r²SCAN, from cells of slightly less and more volume with the shape and atoms relaxed, at 0 K", "program": "dft", "known_error": "In our tests of r²SCAN on nine mostly stiff crystals without moments, the gap's dE/d ln V was on average 1.0 eV from the measured one and its dE/dP 7 meV per GPa, though a soft crystal's error per GPa can be many times that."}, "notes": ["The remaining notes are on the crystal's structure and ground state.", "The gap in r²SCAN is typically 20 to 30% too narrow, by our tests."], "caution": "The crystal's structure or ground state is in some doubt; see the notes after the results.", "values": {"gap_slope_with_pressure_meV_per_GPa": 38.5, "gap_slope_with_log_volume_eV": -6.07, "least_direct_gap_slope_with_log_volume_eV": -6.07, "hydrostatic_bulk_modulus_GPa": 158}, "measured": ["Measured: bulk modulus 149 GPa (powder, 295 K, synchrotron XRD in a diamond-anvil cell)."], "structure": {"origin_choice": 2, "cell": {"a": 4.996, "c": 11.217}, "sites": [["Y", "4a", 0, 0.25, 0.125], ["As", "4b", 0, 0.25, 0.625], ["O", "16f", 0.1463, 0.0006, 0.2962]], "relaxed_in": "r²SCAN", "starting_structure": "a calculated one from the Open Quantum Materials Database"}, "ground_state": {"method": "r²SCAN", "program": "dft", "energy_above_hull_meV_per_atom": 7, "band_gap_eV": 4.91, "magnetic_order": "none"}, "notes_on_the_results": {"notes": ["With 2% less and more volume (steps of 0.02 in ln V), and the shape and atoms relaxed, the pressure changes by +3.31 and −3.00 GPa, which is a bulk modulus of 158 GPa. Each 1% of volume changes a by 0.27% and c by 0.45%.", "The r²SCAN gap changes by +123 meV when squeezed and by −120 meV when stretched, so dE/d ln V is −6.07 eV and dE/dP is 38.5 meV per GPa.", "The gap stays direct, so the least direct gap has nearly the same slope.", "The remaining notes are on the crystal's structure and ground state.", "The crystal lies 7 meV per atom above another structure of this formula, one from the Materials Project in space group I4_1/amd."]}, "run_times": {"this_property": ["r²SCAN relaxation in a fixed cell, 5 runs (12 atoms, 256 k-points): from 6 s (1 step) to 10 s (3 steps) on 16 vCPUs (AMD EPYC), summing to 39 s.", "r²SCAN single point with band energies, 3 runs (12 atoms, 75 k-points, bands at 24 k-points): 9 s each on 4 vCPUs (AMD EPYC), summing to 27 s.", "Together these used 12 vCPU-minutes."]}}